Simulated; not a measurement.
{"formula": "MoCoB", "space_group": "Pnma", "property": "dilute substitutional solute", "of": {"solute": "Sb"}, "method": {"name": "r²SCAN supercell, relaxed in a fixed cell and corrected for its strain", "program": "dft", "known_error": "In pure non-magnetic metals, plain r²SCAN missed 22 measured heats of solution by 0.13 eV on average and up to 0.5, 32 changes of volume by 0.6 Å³ and up to 3.8, with transition metals' the worst, and 18 bindings with a vacancy by 0.07 eV and up to 0.2, and all three heats at saturation were 0.3 to 0.7 eV too high; no compound was checked."}, "notes": ["One atom of Sb took the place of one of Mo or B or Co in a supercell of 72 atoms that repeats every 9.3 Å, and the atoms were relaxed in the fixed cell. Each of three unlike sites was calculated.", "The remaining notes are on the crystal's structure and ground state.", "r²SCAN puts the magnetic metals Cr, Fe and Co too low in energy beside many of their compounds, so one that has been made can seem unstable, most of all where that element is among its competing phases."], "structure": {"cell": {"a": 5.708, "b": 3.223, "c": 6.565}, "sites": [["Mo", "4c", 0.027, 0.25, 0.174], ["Co", "4c", 0.143, 0.25, 0.5577], ["B", "4c", 0.2732, 0.25, 0.8755]], "relaxed_in": "r²SCAN", "starting_structure": "a measured one from the Crystallography Open Database"}, "values": {"replaces": "Mo", "heat_of_solution_from_its_element_eV": 3.4, "chemical_potential_of_the_replaced_atom_for_that_heat_from_its_element_eV": -0.58, "heat_of_solution_at_saturation_eV": 3.59, "change_of_volume_Å3_per_solute_atom": 4.3}, "ground_state": {"method": "r²SCAN", "program": "dft", "energy_above_hull_meV_per_atom": 5, "magnetic_order": "none"}, "notes_on_the_results": {"notes": ["Its heat of solution on Mo is 3.40 eV, counted from rhombohedral Sb (space group R-3m). That is for the growth of the host that favours the solute most, with a chemical potential, counted from the element at 0 K, of −0.58 eV for Mo, in equilibrium with elemental Co, solid Mo₂CoB₂ from the Materials Project and solid CoB from the Materials Project. The heat would be 3.87 eV on B and 4.30 eV on Co, in the growth that favours each. So those differences needn't be site preferences. The Sb prefers the site of Mo to that of Co by 0.90 eV where the host is grown poorest in Mo or Co, and the site of B to that of Mo by 0.11 eV where it is poorest in B. At saturation the heat on Mo is 3.59 eV, with chemical potentials, counted from the elements at 0 K, of −0.19 eV for Sb and −0.58 eV for Mo, in equilibrium with elemental Co, solid Mo₂CoB₂ from the Materials Project, solid CoB from the Materials Project and solid CoSb₃ from the Materials Project. The higher the heat at saturation, the less dissolves.", "With the Sb on Mo, relaxing moves the nearest atoms: 5 B by 0.11 Å outwards on average; 6 Co by 0.03 Å inwards on average; 2 Mo by 0.05 Å outwards. The Sb stays on the site, and as nearest neighbours has 5 B at 2.46 to 2.54 Å, 6 Co at 2.54 to 2.63 Å and 2 Mo at 2.86 Å. By the cell's stress and the host's bulk modulus, each atom of Sb would swell the crystal by 4.3 Å³, or 42% of a mean atom's volume. For the fixed cell's strain, 0.02 eV has been taken off its energy there. This state has no moments, and no run started with one on the solute.", "On B the Sb would change the volume by +17.4 Å³, and has 4 Co at 2.30 to 2.35 Å and 5 Mo at 2.57 Å. On Co it would change the volume by +11.0 Å³, and has 4 B at 2.30 to 2.47 Å, 2 Co at 2.46 Å and 6 Mo at 2.65 to 2.72 Å.", "No site between the atoms was calculated. Each cell was relaxed again after the Sb had been pushed 0.3 Å off its place, so that no symmetry could hold it. That gained no more than 0.02 eV. A lower form may still have been missed. Zero-point motion and the entropy of vibrations are left out."]}, "run_times": {"this_property": ["Choice of a supercell: 2 s on 16 vCPUs (AMD EPYC).", "r²SCAN single point, 9 runs: from 48 s (12 atoms, 1,470 k-points) to 6.6 min (72 atoms, 245 k-points) on 16 vCPUs (AMD EPYC), summing to 27 min.", "r²SCAN relaxation in a fixed cell, 9 runs (72 atoms, 24 k-points): from 59 s (4 steps) to 99 s (6 steps) on 16 vCPUs (AMD EPYC), summing to 11 min.", "Together these used 10 vCPU-hours.", "Its runs, timed or not, include those on the perfect crystal, but not any shared ones behind its elements' energies and its competing phases."]}}